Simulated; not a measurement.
{"formula": "EuF3", "space_group": "Pnma", "property": "refractive index and optical absorption", "method": {"name": "r²SCAN by independent particles, moved to HSE06's gap, without excitons, local fields, phonons or spin–orbit coupling", "program": "dft", "known_error": "We have no test on magnets, and in our tests on 54 other crystals with direct gaps over 1.2 eV, it missed the refractive index measured below the gap by 3% on average."}, "notes": ["Spin–orbit coupling, which is left out, splits a partly filled f shell, and may change the gap and this spectrum markedly.", "The onsets share the error of HSE06's gap. We have no test on trivalent europium, whose empty 4f level may set the gap, and in our tests on three chalcogenides of divalent europium, whose gaps start from 4f levels, HSE06 was 1 to 1.5 eV narrower than the measured gap.", "Coordinates of k are in the reciprocal axes of the conventional cell.", "The remaining notes are on the crystal's structure and ground state.", "r²SCAN puts Eu's filled 4f levels too high, which narrows the gap of a compound of divalent Eu or closes it, and its volume can be 5% too small. It also binds trivalent Eu too weakly, by about 0.6 eV for each Eu atom beyond its usual error, in our test against measurement.", "Beside the open 4f shell of trivalent Ce, Eu or Yb, the gap in r²SCAN usually opens at the 4f levels, and was 4 to 8 times too narrow in our tests on five oxides.", "r²SCAN can choose the wrong magnetic order, or give one to a crystal that really has none."], "caution": "Some of these results are doubtful; see the notes after them.", "structure": {"cell": {"a": 6.64, "b": 7.017, "c": 4.368}, "sites": [["Eu", "4c", 0.133, 0.25, 0.0642], ["F", "4c", 0.4817, 0.25, 0.9267], ["F", "8d", 0.1652, 0.5657, 0.8961]], "relaxed_in": "r²SCAN", "starting_structure": "a measured one from the Crystallography Open Database"}, "values": {"refractive_index_at_long_wavelengths": 1.58, "electronic_permittivity": 2.49, "refractive_index_at_589_nm": 1.59, "refractive_index_at_589_nm_by_polarisation": {"along a": 1.59, "along b": 1.6, "along c": 1.58}, "birefringence_at_long_wavelengths": 0.02, "birefringence_at_589_nm": 0.021, "abbe_number": 75, "onset_of_direct_absorption_at_1_per_μm_eV": 5.01, "onset_above_band_gap_eV": 0.03, "onset_of_direct_absorption_at_10_per_μm_eV": 5.07, "direct_absorption_at_589_nm_per_μm": 0, "efficiency_of_an_ideal_solar_cell_0.5_μm_thick_by_direct_absorption_percent": 0.0}, "measured": ["Measured: refractive index 1.59 (at 589 nm).", "Measured: refractive index 1.59 (at 589 nm, only one index listed)."], "ground_state": {"method": "r²SCAN", "program": "dft", "energy_above_hull_meV_per_atom": 0, "magnetic_order": "ferromagnetic", "kind_of_order_is_decided_in_this_method": false}, "notes_on_the_results": {"notes": ["Every transition is moved up by 4.19 eV, which makes the least direct gap 4.99 eV, as in HSE06. That is also its band gap.", "The transition across r²SCAN's least direct gap, at the zone-boundary point k = (0, 0.5, 0.5), is forbidden or nearly so: its Kane energy 2|p|²/m is under 0.01 eV. No transition at that point up to 3.0 eV higher has a mean Kane energy of 1 eV. But absorption is strong just above that gap, so the transition across the least direct gap doesn't describe the edge.", "The polarisations' onsets lie close together: their spread, from where one reaches 1 per μm to where all do, is 0.02 eV.", "Up to 12 eV, the mean ε₂, smoothed, has peaks of 1.0 at 5.2 eV, 0.33 at 5.9 eV and 0.46 at 7.2 eV.", "The shift exceeds the gap that it corrects, so the strength of the absorption near the edge is uncertain. Where that absorption is strong, the index is uncertain too, even at long wavelengths. In a magnet one shift for all transitions is crude, and those within an ion's own shell, which colour many such crystals, are missing. Its magnetic order, with its orbitals, has less symmetry than the given structure, and so adds to any difference between polarisations. Domains, or warmth, would average that part out. r²SCAN misplaces the f levels of Eu, so the transitions from or to them are unreliable.", "The order of its spins splits polarisations that the given structure makes alike, so the spread of the onsets is unsure, and the birefringence may owe something to that order.", "The remaining notes are on the crystal's structure and ground state.", "Its Eu has a moment of about 6 μB, which marks it as trivalent, or nearly so. The real trivalent ion has no moment in its ground state, since its orbital moment, which is left out here, cancels its spin. r²SCAN also puts its one empty majority-spin 4f level at or just above the Fermi level, which closes any real gap or makes it far too narrow.", "The magnetic order is undecided, since the lowest states are too close to rank with confidence.", "The gap depends on the order: in r²SCAN and on the same k-points, another state, with opposed spins and no net moment, has a gap that is 0.08 eV wider.", "A distortion to a lower symmetry strains the crystal by up to 0.4% and shifts atoms by up to 0.03 Å, which is averaged out in the structure that is given."]}, "run_times": {"this_property": ["HSE06 single point with band energies (16 atoms, 40 k-points, bands at 4 k-points, spin-polarised): 93 s on 16 vCPUs (AMD EPYC).", "r²SCAN single point with independent-particle optics, 2 runs (16 atoms, 180 k-points, spin-polarised): 86 s (1 k-point for the optics, 69 empty bands) and 10 min (94 empty bands) on 16 vCPUs (AMD EPYC).", "Together these used 3.5 vCPU-hours."]}}